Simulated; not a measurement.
{"formula": "ScPd5In4", "space_group": "P4/mmm", "property": "electric field gradients and quadrupole couplings", "method": {"name": "r²SCAN", "program": "our DFT code", "known_error": "In our tests on 74 crystals, 83 quadrupole couplings of various elements lay typically 10% from the measured ones, and within 25% four times in five, though small ones can be far off."}, "notes": ["The gradients are for atoms at rest. Vzz is the tensor's principal value of largest size. A coupling is the size of eQVzz/h, for the isotope's tabulated quadrupole moment Q (Stone, IAEA, INDC(NDS)-0833, 2021). A site's number counts its element's sites in the structure's order.", "Spin–orbit coupling is left out, which can move the gradients at and beside In. In our tests it moved some heavy elements' by next to nothing, and Bi's in Bi₂Se₃ by over half."], "caution": "Some of these results are doubtful; see the notes after them.", "values": {"sites": {"Sc": {"Vzz_1e21_V_per_m2": 1.71, "asymmetry": 0.0, "isotope": "45Sc", "quadrupole_coupling_size_MHz": 9.08, "highest_NQR_line_MHz": 1.95}, "Pd1": {"Vzz_1e21_V_per_m2": -1.31, "asymmetry": 0.0, "isotope": "105Pd", "quadrupole_coupling_size_MHz": 20.9, "highest_NQR_line_MHz": 6.26}, "Pd2": {"Vzz_1e21_V_per_m2": -4.47, "asymmetry": 0.0, "isotope": "105Pd", "quadrupole_coupling_size_MHz": 71.3, "highest_NQR_line_MHz": 21.4}, "Pd3": {"Vzz_1e21_V_per_m2": -1.15, "asymmetry": 0.0, "isotope": "105Pd", "quadrupole_coupling_size_MHz": 18.3, "highest_NQR_line_MHz": 5.49}, "In1": {"Vzz_1e21_V_per_m2": -3.32, "asymmetry": 0.0, "Vzz_axis": "along c", "isotope": "115In", "quadrupole_coupling_size_MHz": 62.1, "highest_NQR_line_MHz": 10.3}, "In2": {"Vzz_1e21_V_per_m2": -0.17, "asymmetry": 0.0, "Vzz_axis": "along c", "isotope": "115In", "quadrupole_coupling_size_MHz": 3.08, "highest_NQR_line_MHz": 0.514}}}, "structure": {"cell": {"a": 3.305, "c": 16.047}, "sites": [["Sc", "1a", 0, 0, 0], ["Pd", "1d", 0.5, 0.5, 0.5], ["Pd", "2h", 0.5, 0.5, 0.0975], ["Pd", "2h", 0.5, 0.5, 0.3004], ["In", "2g", 0, 0, 0.1989], ["In", "2g", 0, 0, 0.3998]], "relaxed_in": "r²SCAN", "starting_structure": "a calculated one from the Alexandria database"}, "ground_state": {"method": "r²SCAN", "program": "our DFT code", "energy_above_hull_meV_per_atom": 42, "magnetic_order": "none"}, "notes_on_the_results": {"notes": ["By Löwdin's projections, In1's p orbital along the axis of Vzz holds 0.80 electrons, and the two across it 0.72 each on average; In2's p orbital along the axis of Vzz holds 0.72 electrons, and the two across it 0.71 each on average. These counts move charge from anions to cations, so they compare only between sites with like neighbours, and to about 0.03 electron. In our tests an imbalance of under 0.2 electron followed the gradient poorly.", "The gradient at Pd1, Pd2 and Pd3 is what is left of large parts that cancel. In our repeats of gradients over 0.3 × 10²¹ V/m² that passed our other checks, our DFT code's and VASP's sizes differed by over a quarter at 3 of 36 sites of Pd and 12 of 55 of Pt.", "At Sc, Pd1, Pd2 and Pd3, a coarser mesh of k-points may change the gradient by up to a quarter, or by 0.04 × 10²¹ V/m² where it is small."]}, "run_times": {"this_property": ["Our DFT code, r²SCAN single point with electric field gradients, 2 runs (10 atoms): 13 s (1,176 k-points) and 20 s (2,352 k-points) on 16 vCPUs (AMD EPYC).", "Our DFT code, r²SCAN single point (10 atoms, 484 k-points): 27 s on 4 vCPUs (AMD EPYC).", "Together these used 11 vCPU-minutes."]}}